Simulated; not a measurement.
{"formula": "In", "space_group": "Fm-3m", "property": "relaxed structure and ground state", "method": {"name": "r²SCAN+D3", "program": "dft", "in_general": "The crystal is relaxed with density functional theory in a plane-wave PAW code, using r²SCAN+D3, with spin. That is r²SCAN, a meta-GGA functional, with the D3(BJ) correction for dispersion forces. DFT starts from a learned potential's guess (PET-MAD or PET-OMat) where that lies near the starting structure, and from the starting structure too where the guess goes far. A few collinear magnetic orders are tried wherever a moment survives, and the relaxation keeps the starting symmetry unless such an order lowers it. All this is at 0 K, for perfectly ordered crystals, without zero-point energy, spin–orbit coupling or a Hubbard U. D3 adds an attraction between pairs of atoms, whose strength goes by their elements and their numbers of neighbours. It is used with Becke–Johnson damping and without its three-body term. D4 has one, but its pair terms differ too, since they depend on charges and have other fitted numbers. In the binding between layers, chains or molecules, that difference outweighed the triples in about half of 38 crystals that we compared. For some elements the pairs' strength can change abruptly with the number of neighbours, which put steps of up to 75 meV per atom in the energies of their measured crystals as we scaled the cells. Such steps turned up with Cr, Mn, Fe, Co, Ni, Ge, Mo, Tc, Ru, Pd, In, Sn, W, Re, Tl and Pb, though seldom with some of them."}, "notes": ["The dispersion term of r²SCAN+D3 can change abruptly with an atom's number of neighbours. As we scaled measured crystals' cells, this put steps of up to 5 meV per atom in the energies of some with In. We didn't check this crystal or its elements' references for such a step. One could make its cell and energy wrong."], "structure": {"cell": {"a": 4.681}, "sites": [["In", "4a", 0, 0, 0]], "relaxed_in": "r²SCAN+D3", "starting_structure": "a measured one from the Crystallography Open Database", "before_relaxation": {"space_group": "I4/mmm", "cell": {"a": 3.251, "c": 4.947}, "sites": [["In", "2a", 0, 0, 0]]}}, "values": {"volume_Å3_per_atom": 25.64, "density_g_per_cm3": 7.44, "formation_energy_eV_per_atom": 0.0, "band_gap_eV": 0.0, "magnetic_order": "none"}, "measured": ["Measured at an unlisted temperature, in space group I4/mmm: a = 3.251 Å and c = 4.947 Å (Moshopoulou et al., Acta Crystallographica B, 2006; COD 2100456). The relaxed volume is 1.9% smaller. The relaxed crystal is more symmetric than the measured one: its cell's shape differs by strains of up to 4.9%."], "notes_on_the_results": {"notes": ["Relaxed In: space group Fm-3m, 1 atom in the primitive cell, 25.64 Å³ per atom, 7.44 g/cm³", "The crystal began in space group I4/mmm with 1 atom in the primitive cell, and ended within 0.03 Å of this higher symmetry.", "Neighbours: In has 12 In at 3.31 Å [cuboctahedron].", "Formation energy: 0.000 eV per atom, from fcc In (space group Fm-3m, not its usual form).", "Magnetism: no moments survive from a start with parallel spins.", "Band gap (r²SCAN+D3): none, so it is a metal. The density of states at the Fermi level, averaged over about 0.1 eV, is 0.43 per eV per atom."]}, "run_times": {"this_calculation": ["r²SCAN+D3 single point (1 atom, 7×7×7 k-mesh, spin-polarised): 3 s on 4 vCPUs (Intel Xeon).", "r²SCAN+D3 relaxation, 3 runs (1 atom): from 21 s (15×15×15 k-mesh, 8 steps) to 2.4 min (20×20×20 k-mesh, 13 steps) on 4 vCPUs (Intel Xeon), summing to 4.4 min.", "r²SCAN+D3 single point with band energies (1 atom, 12×12×12 k-mesh, bands at 256 k-points): 5 s on 4 vCPUs (Intel Xeon).", "s-dftd3, D3 dispersion energies at several volumes (1 atom): 1 s on 4 vCPUs (AMD EPYC).", "Together these used 18 vCPU-minutes."]}}